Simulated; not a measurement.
{"material": "A free film of polar orthorhombic (Pca2₁) Hf0.5Zr0.5O2 with (111) faces, 5 layers of cations thick, at its crystal's own lattice, with 3 × (H2O taken up) on each face of the cell, with 1 × (H⁺ taken off on the polarisation's positive face and H⁺ added on its negative one) in the cell", "series": ["A free film of polar orthorhombic (Pca2₁) Hf0.5Zr0.5O2 with (111) faces, 5 layers of cations thick, at its crystal's own lattice, with n × (H2O taken up) on each face of the cell, with 1 × (H⁺ taken off on the polarisation's positive face and H⁺ added on its negative one) in the cell. What changes is the number n.", "A free film of polar orthorhombic (Pca2₁) Hf0.5Zr0.5O2 with (111) faces, 5 layers of cations thick, at its crystal's own lattice, with 3 × (H2O taken up) on each face of the cell. What changes is what cancels the polarisation's bound charge.", "A free film of a compound in the phase polar orthorhombic (Pca2₁) with (111) faces, 5 layers of cations thick, at its crystal's own lattice, with 3 × (H2O taken up) on each face of the cell, with 1 × (H⁺ taken off on the polarisation's positive face and H⁺ added on its negative one) in the cell. What changes is the compound."], "method": "Plane-wave PAW DFT in VASP 6.6.1, with static nuclei and a 600 eV cutoff, on a neutral periodic film of Zr10Hf10O46H12 with 14 Å of vacuum and a dipole correction. It was cut from the crystal's r²SCAN+rVV10 structure (indexed on a cell of 5.248, 5.039 and 5.061 Å at 90.0°, 90.2° and 90.0°), with a face of 7.142 × 7.275 Å at 60.9°. Hf and Zr fill alternate planes, which cross the film. Energies are on a 1×2 k-mesh that is shifted off Γ. Levels are on a 2×2 one with Γ, which can miss a band's edge, and so are HSE06's energies, as differences from r²SCAN+rVV10's. One-shot HSE06 is HSE06's energy and levels on r²SCAN+rVV10's orbitals, without self-consistency. There is no vibrational energy, substrate or electrode. The learned potential PET-MAD, with an electrostatic term of ours, relaxed 1443 arrangements of a face on 1 cut of the crystal, with the inside held, and then 48 whole films. It also relaxed 1 start made from the forms that like films take at another thickness or strain, in a smaller cell or in a like compound, or from its own with Hf and Zr exchanged. With steps from PET-MAD, r²SCAN+rVV10 relaxed 3 structures, and this is the lowest that keeps the phase. The others ended +0.01 and +0.05 eV from it. No larger cell was searched, and no other phase unless this film or a like one fell into it. Every atom was free, with no symmetry. The other functionals' values are single points on that structure and on its crystal's. By our own marks, a film keeps its phase if at most a twentieth of its middle layers' bonds break, as few are new, and as vectors they lie within 0.35 Å of the crystal's on average. A bond that moves by over 1.2 Å counts as broken.", "known_errors": ["We have no measured energy for this sort of ending.", "The crystals' ionisation energies in HSE06, one-shot or self-consistent, against 9 from photoemission on oxides and GaN: 7% off on average (our mark is 10%), and 3 are too large in size; the changes between them are 71% off (mark 50%), and 24 of 27 go the right way. This missed our marks.", "A search with twice the effort, from another seed, found a lower form, by over 0.02 J/m², in 3 of 34 films with an ending or moved ions that keep their phase. The largest gain was 0.09 J/m², or 8% of their mean surface energy.", "The records give the forms so found, but a film with no such start may have missed as much.", "With hydrogen on the faces, the levels depend on which of several nearly tied arrangements is lowest. In 33 of our first 94 watered films with several forms, those within 0.1 eV of each other differed by over 0.5 eV in the vacuum's step, and by up to 1.9 eV, or 30% of an ionisation energy.", "In PBEsol, Quantum ESPRESSO's energies for each area differ from VASP's by 1.1% on average, in 82 of our bare films.", "On average over the 306 of our bare Hf0.5Zr0.5O2 films that had both, one-shot HSE06 differs from self-consistent HSE06 by 0.2% in the energy for each area, +0.05 eV (+0.6%) in the ionisation energy and +0.13 eV (+2.4%) in the gap."], "thickness_at_the_crystal's_density_nm": 1.47, "r²SCAN+rVV10_phase": "Of the 53 bonds that its middle has as cut, it has broken 0, and it has made 0 new. As vectors they lie 0.02 Å from the crystal's. The coordination there is 6.8. So it keeps its phase.", "energies": {"about": "The film's energy over that of its crystal and the gases, for the area of its two faces, so it's their mean. The cell takes up 6 H2O, as free molecules at 0 K.", "surface_energy_J_per_m2": {"r²SCAN+rVV10": 0.087, "r²SCAN": 0.004, "PBEsol": -0.064, "LDA": -0.262, "one-shot HSE06": 0.084}, "the_compound's_usual_phase": "monoclinic (P2₁/c)", "the_film's_energy_over_that_phase's_crystal_and_the_gases_meV_per_cation": {"r²SCAN+rVV10": 63.2, "r²SCAN": 55.9, "PBEsol": 37.0, "LDA": -31.0, "one-shot HSE06": 89.8}, "its_own_crystal's_part_of_that_meV_per_cation": {"r²SCAN+rVV10": 38.7, "r²SCAN": 54.6, "PBEsol": 55.2, "LDA": 43.3, "one-shot HSE06": 66.1}, "coverage": "6.61 × (H2O taken up) per nm²", "energy_of_the_change_from_the_bare_film_eV": {"for": "the whole cell", "r²SCAN+rVV10": -8.928, "r²SCAN": -7.984, "PBEsol": -8.015, "LDA": -10.496, "one-shot HSE06": -6.865, "methods_agree_on_the_sign": "yes"}}, "r²SCAN+rVV10_stress": {"about": "The film's stress beyond its crystal's, as the mean of its two faces. It's positive where a face would shrink, and x is along the cell's first axis.", "surface_stress_N_per_m": {"xx": 0.97, "yy": 1.06, "xy": -0.14}}, "r²SCAN+rVV10_polarisation": {"the_crystal's_bound_charge_by_formal_charges": "0.87 e on each face of the cell (31 μC/cm²), positive on the bottom", "opposite_charge_of_the_moved_ions_e": 1, "cations'_mean_shift_against_the_anions_along_x_y_and_the_normal_A": {"in_the_crystal": [0.204, -0.127, -0.16], "in_the_film's_middle": [0.2, -0.129, -0.175]}, "about_that_shift": "The film's is the crystal's, plus the mean change in each middle cation's offset from the centre of the 8 anions that are its nearest in the unstrained crystal. ", "that_shift_in_the_middle_along_the_crystal's_as_percent_of_it": 102}, "levels_eV": {"the_top's_vacuum_over_the_bottom's": {"r²SCAN+rVV10": -0.99, "r²SCAN": -0.99, "PBEsol": -0.89, "LDA": -0.87}, "about_the_edges": "Against the vacuum beside each face. The film's own edges are its last filled and first empty levels, wherever in the film they lie. The crystal's edges are those of the bulk, placed by the mean potential at the middle layers' cations, so they leave out surface states and confinement.", "the_film's_own_edges": {"r²SCAN+rVV10": {"top": {"ionisation_energy": 5.96, "electron_affinity": 1.53}, "bottom": {"ionisation_energy": 6.95, "electron_affinity": 2.53}, "gap": 4.42}, "one-shot HSE06": {"top": {"ionisation_energy": 6.74, "electron_affinity": 1.06}, "bottom": {"ionisation_energy": 7.73, "electron_affinity": 2.05}, "gap": 5.68}}, "the_crystal's_edges": {"r²SCAN+rVV10": {"top": {"ionisation_energy": 6.08, "electron_affinity": 1.54}, "bottom": {"ionisation_energy": 7.08, "electron_affinity": 2.53}, "gap": 4.55}, "one-shot HSE06": {"top": {"ionisation_energy": 6.83, "electron_affinity": 1.05}, "bottom": {"ionisation_energy": 7.83, "electron_affinity": 2.05}, "gap": 5.78}}, "change_in_the_crystal's_ionisation_energy_from_the_bare_film_as_the_faces'_mean": {"r²SCAN+rVV10": -0.73, "one-shot HSE06": -0.73, "methods_agree_on_the_sign": "yes"}, "a_triplet's_energy_over_this_state_in_r²SCAN+rVV10": "about 4.8. "}, "r²SCAN+rVV10_structure": {"about": "Coordinations are Hoppe's effective ones, with their weighted bond lengths. An anion's charge is Bader's, with its hydrogens'. A face's anions are those down to 1.2 Å under its outer layer of cations.", "space_group_within_0.05_A": "P1", "its_cut_leaves_two_like_faces": false, "the_crystal": {"coordination": 6.8, "bond_A": 2.139, "bader_charge_e": 2.67, "anions": ["4 O on 3 cations at 2.11 Å, -1.33 e", "4 O on 4 cations at 2.18 Å, -1.35 e"]}, "layers_of_cations_from_the_top": {"coordination": [6.6, 6.8, 6.8, 6.7, 6.5], "bond_A": [2.14, 2.138, 2.139, 2.136, 2.139], "bader_charge_e": [2.67, 2.67, 2.67, 2.67, 2.67]}, "spacings_between_them_A": [2.942, 2.948, 2.949, 2.96], "their_changes_from_the_crystal's_percent": [-0.2, 0.0, 0.0, 0.4], "each_face's_anions_and_any_foreign_ones_inside": {"top": ["4 O on 3 cations at 2.13 Å, -1.33 e", "2 O on 4 cations at 2.17 Å, -1.34 e", "1 OH on 1 cation at 2.15 Å, -0.70 e", "2 OH on 2 cations at 2.19 Å, -0.70 e", "2 OH2 on 1 cation at 2.35 Å, +0.01 e"], "bottom": ["4 O on 3 cations at 2.14 Å, -1.32 e", "2 O on 4 cations at 2.17 Å, -1.34 e", "2 OH on 1 cation at 2.06 Å, -0.67 e", "1 OH on 2 cations at 2.16 Å, -0.70 e", "1 OH2 on 1 cation at 2.29 Å, -0.01 e"]}, "cell_A": [[7.142, 0.0, 0.0], [3.541, 6.355, 0.0], [0.0, 0.0, 31.2]], "fractional_positions": {"H": "0.0008 0.7905 0.7762; 0.8001 0.5796 0.7732; 0.2064 0.8079 0.7727; 0.6044 0.3385 0.7634; 0.2200 0.1962 0.7584; 0.3693 0.3775 0.7561; 0.7715 0.8492 0.7404; 0.2612 0.9550 0.2622; 0.4626 0.6566 0.2465; 0.8376 0.5303 0.2435; 0.0572 0.5437 0.2404; 0.0706 0.8168 0.2238", "O": "0.0517 0.8934 0.7731; 0.4574 0.4514 0.7606; 0.8864 0.6211 0.7566; 0.2629 0.2574 0.7357; 0.7243 0.9831 0.7233; 0.3204 0.8656 0.7150; 0.8089 0.3197 0.7133; 0.1449 0.6473 0.6961; 0.6748 0.6861 0.6747; 0.1336 0.1837 0.6641; 0.5067 0.2727 0.6627; 0.9247 0.9591 0.6386; 0.4012 0.6558 0.6275; 0.9865 0.5453 0.6238; 0.4739 0.9944 0.6183; 0.7995 0.3414 0.6029; 0.3327 0.3635 0.5804; 0.7947 0.8643 0.5705; 0.1724 0.9556 0.5672; 0.5845 0.6407 0.5421; 0.0510 0.3477 0.5337; 0.6479 0.2289 0.5302; 0.1362 0.6785 0.5257; 0.4583 0.0256 0.5088; 0.9922 0.0462 0.4861; 0.4521 0.5441 0.4750; 0.8307 0.6416 0.4725; 0.2398 0.3225 0.4485; 0.7134 0.0270 0.4394; 0.3079 0.9114 0.4356; 0.7957 0.3630 0.4307; 0.1198 0.7081 0.4146; 0.6519 0.7287 0.3902; 0.1105 0.2340 0.3804; 0.4989 0.3170 0.3795; 0.9123 0.0077 0.3541; 0.3680 0.7132 0.3434; 0.9705 0.5939 0.3408; 0.4490 0.0436 0.3373; 0.7722 0.3933 0.3149; 0.3232 0.3997 0.2974; 0.7714 0.9176 0.2882; 0.1346 0.0260 0.2808; 0.5393 0.7261 0.2573; 0.9901 0.4561 0.2507; 0.1582 0.6929 0.2405", "Hf": "0.9972 0.9978 0.6990; 0.9863 0.4791 0.6944; 0.6680 0.6731 0.6019; 0.6511 0.1653 0.6001; 0.3247 0.3586 0.5085; 0.3118 0.8453 0.5050; 0.9841 0.0420 0.4140; 0.9706 0.5323 0.4107; 0.6341 0.2040 0.3190; 0.6441 0.7291 0.3177", "Zr": "0.4804 0.5415 0.6908; 0.4654 0.0181 0.6856; 0.1411 0.2187 0.5962; 0.1324 0.7065 0.5944; 0.8019 0.9013 0.5026; 0.7906 0.3899 0.4987; 0.4592 0.5876 0.4065; 0.4499 0.0722 0.4054; 0.1231 0.2795 0.3140; 0.1098 0.7512 0.3065"}}, "run_times": ["a crystal's r²SCAN+rVV10 relaxation in VASP, with steps from PET-MAD, 2 runs (12 atoms): 255 to 281 s each on 16 vCPUs (AMD EPYC, Intel Xeon).", "a search of the faces with the learned potential PET-MAD, 5 runs (60 to 78 atoms): 336 to 1,143 s each on 16 vCPUs (AMD EPYC, Intel Xeon).", "a film's r²SCAN+rVV10 relaxation in VASP, with steps from PET-MAD, 6 runs (60 to 78 atoms): 711 to 1,258 s each on 16 vCPUs (AMD EPYC, Intel Xeon).", "relaxations with the learned potential PET-MAD, 3 runs (60 to 78 atoms): 53 to 122 s each on 8 vCPUs (AMD EPYC, Intel Xeon).", "a film's single points in VASP, in r²SCAN+rVV10, r²SCAN, PBEsol and the LDA, with Bader's charges by critic2, 2 runs (60 to 78 atoms): 1,193 to 1,253 s each on 16 vCPUs (AMD EPYC).", "a film's r²SCAN+rVV10 single point in VASP, as a triplet (78 atoms): 3,638 s on 16 vCPUs (Intel Xeon).", "a film's one-shot HSE06 single point in VASP, after one in r²SCAN+rVV10 (78 atoms): 1,082 s on 32 vCPUs (AMD EPYC).", "a crystal's single points in VASP, in r²SCAN+rVV10, r²SCAN, PBEsol and the LDA, with Bader's charges by critic2 (12 atoms): 248 s on 8 vCPUs (AMD EPYC).", "a crystal's one-shot HSE06 single point in VASP, after one in r²SCAN+rVV10, 3 runs (12 atoms): 174 to 248 s each on 8 vCPUs (AMD EPYC).", "a crystal's single points in VASP, in r²SCAN+rVV10, r²SCAN, PBEsol and the LDA, with Bader's charges by critic2, 2 runs (12 atoms): 169 to 322 s each on 16 vCPUs (AMD EPYC).", "a film's one-shot HSE06 single point in VASP, after one in r²SCAN+rVV10 (60 atoms): 1,183 s on 16 vCPUs (Intel Xeon).", "a molecule's r²SCAN+rVV10 relaxation in VASP, and its single points in the other functionals (3 atoms): 457 s on 16 vCPUs (AMD EPYC)."]}